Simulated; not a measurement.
{"formula": "AsTe3", "space_group": "R-3m", "property": "orbital make-up of the electronic states", "method": {"name": "r²SCAN+rVV10, with Löwdin's projections of the states", "program": "our DFT code", "known_error": "In our tests on 61 crystals, our DFT code and VASP agreed within 0.05 eV on a centre and 1 point on a share nine times in ten, but another choice of orbitals often changes a share by 10 to 60% of itself, and typically moves a centre by 0.1 eV, or by 0.3 for an early metal's d and 0.7 for a metal's p."}, "notes": ["Our DFT code projects the states on free atoms' orbitals, made orthogonal by Löwdin's method, and our own script averages over energy, so counts and shares are approximate.", "A shell's centre is the mean energy of the middle 80% of its filled states, over all its element's atoms, and its marks are the means around their 10% and 90% points. Its count includes its share of the bonds, so a formally empty shell has one too.", "Energies are from the Fermi level, and states are counted down to −17 eV. A shell may have gaps between its marks, so its centre is a mean and needn't be a level. Weight in a distant band can pull a mark far out, and the centre too.", "Densities of states are of both spins, and are converged to about 5%, except beside narrow peaks and in dips. Those at the Fermi level are averaged over about 0.1 eV, so beside a steep edge they take in its tail.", "The rest of the states lies in shells that aren't named, such as most elements' outer s, or in no orbital, as between the atoms.", "These states are calculated without spin–orbit coupling, which would split Te 5p."], "structure": {"cell": {"a": 4.234, "c": 21.968}, "sites": [["As", "3a", 0, 0, 0], ["Te", "3b", 0, 0, 0.5], ["Te", "6c", 0, 0, 0.2584]], "relaxed_in": "r²SCAN+rVV10", "starting_structure": "a calculated one from the Alexandria database"}, "values": {"filled_shells": {"As 4s": {"electrons_per_atom": 1.9, "centre_eV": -10.78, "lower_mark_eV": -13.5, "upper_mark_eV": -4.5}, "As 4p": {"electrons_per_atom": 3.3, "centre_eV": -3.57, "lower_mark_eV": -8.5, "upper_mark_eV": -0.7}, "Te 5s": {"electrons_per_atom": 1.9, "centre_eV": -11.6, "lower_mark_eV": -13.5, "upper_mark_eV": -6.5}, "Te 5p": {"electrons_per_atom": 4.0, "centre_eV": -3.43, "lower_mark_eV": -7.3, "upper_mark_eV": -0.8}}, "states_at_the_fermi_level_per_eV_per_atom": 0.52, "mean_states_per_eV_per_atom_in_ranges_from_the_fermi_level": {"−1.5 to 0 eV": 0.51, "−0.3 to 0 eV": 0.52, "0 to 0.3 eV": 0.54, "0 to 1.5 eV": 0.51}, "shares_at_the_fermi_level_percent": {"Te 5p": 72, "As 4p": 18, "Te 5s": 5, "As 4s": 2, "the rest": 3}, "states_at_the_fermi_level_per_eV_per_atom_of_its_element": {"As 4s": 0.049, "As 4p": 0.38, "Te 5s": 0.033, "Te 5p": 0.5}}, "ground_state": {"method": "r²SCAN+rVV10", "program": "our DFT code", "energy_above_hull_meV_per_atom": 100, "magnetic_order": "none"}, "notes_on_the_results": {"notes": ["Within 1.5 eV of the Fermi level the density of states, per eV and atom and averaged over about 0.1 eV, is highest (0.64) at −0.95 eV. Within 1.5 eV of the Fermi level it is lowest (0.30) at −1.40 eV.", "The remaining notes are on the crystal's structure and ground state.", "The crystal's relaxation began in space group C2/m with 4 atoms in the primitive cell, and ended within 0.03 Å of the higher symmetry of space group R-3m."]}, "run_times": {"this_property": ["Our DFT code, r²SCAN+rVV10 single point with density of states (4 atoms, 10×10×10 k-mesh, 19×19×19 k-mesh for the density of states): 33 s on 16 vCPUs (AMD EPYC)."]}}